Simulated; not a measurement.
{"formula": "La5C2Br9", "space_group": "Pnma", "property": "electric field gradients and quadrupole couplings", "method": {"name": "r²SCAN+rVV10", "program": "dft", "known_error": "In our tests on 74 crystals, 83 quadrupole couplings of various elements lay typically 10% from the measured ones, and within 25% four times in five, though small ones can be far off."}, "notes": ["The gradients are for atoms at rest. Vzz is the tensor's principal value of largest size. A coupling is the size of eQVzz/h, for the isotope's tabulated quadrupole moment Q (Stone, IAEA, INDC(NDS)-0833, 2021). A site's number counts its element's sites in the structure's order.", "The remaining notes are on the crystal's structure and ground state.", "The gap of a halide in r²SCAN+rVV10 is typically 25 to 35% too narrow, by our tests."], "caution": "Some of these results are doubtful; see the notes after them.", "structure": {"cell": {"a": 11.305, "b": 9.923, "c": 16.468}, "sites": [["La", "4c", 0.0341, 0.25, 0.0656], ["La", "4c", 0.0716, 0.25, 0.8381], ["La", "4c", 0.3627, 0.25, 0.1531], ["La", "8d", 0.1879, 0.5471, 0.4507], ["C", "4c", 0.1803, 0.25, 0.9564], ["C", "4c", 0.2536, 0.25, 0.03], ["Br", "4c", 0.1082, 0.25, 0.4436], ["Br", "4c", 0.1242, 0.25, 0.2327], ["Br", "4c", 0.3404, 0.25, 0.7881], ["Br", "8d", 0.0701, 0.0376, 0.6153], ["Br", "8d", 0.1145, 0.5717, 0.0626], ["Br", "8d", 0.1368, 0.5545, 0.8242]], "relaxed_in": "r²SCAN+rVV10", "starting_structure": "a measured one from the Crystallography Open Database"}, "values": {"sites": {"La1": {"Vzz_1e21_V_per_m2": 15.1, "asymmetry": 0.9, "isotope": "139La", "quadrupole_coupling_size_MHz": 75.0, "highest_NQR_line_MHz": 14.7}, "La2": {"Vzz_1e21_V_per_m2": -13.5, "asymmetry": 0.45, "isotope": "139La", "quadrupole_coupling_size_MHz": 67.1, "highest_NQR_line_MHz": 14.1}, "La3": {"Vzz_1e21_V_per_m2": -8.06, "asymmetry": 0.03, "isotope": "139La", "quadrupole_coupling_size_MHz": 40.1, "highest_NQR_line_MHz": 8.6}, "La4": {"Vzz_1e21_V_per_m2": -18.8, "asymmetry": 0.64, "isotope": "139La", "quadrupole_coupling_size_MHz": 93.6, "highest_NQR_line_MHz": 19.2}, "C1": {"Vzz_1e21_V_per_m2": 0.72, "asymmetry": 0.96}, "C2": {"Vzz_1e21_V_per_m2": -0.72, "asymmetry": 0.7}, "Br1": {"Vzz_1e21_V_per_m2": -12.6, "asymmetry": 0.14, "Vzz_axis": "at 88° to its shortest bond (to La)", "isotope": "79Br", "quadrupole_coupling_size_MHz": 94.4, "highest_NQR_line_MHz": 47.3}, "Br2": {"Vzz_1e21_V_per_m2": 7.8, "asymmetry": 0.39, "Vzz_axis": "towards a neighbouring La", "isotope": "79Br", "quadrupole_coupling_size_MHz": 58.2, "highest_NQR_line_MHz": 29.8}, "Br3": {"Vzz_1e21_V_per_m2": 6.34, "asymmetry": 0.11, "Vzz_axis": "towards a neighbouring La", "isotope": "79Br", "quadrupole_coupling_size_MHz": 47.3, "highest_NQR_line_MHz": 23.7}, "Br4": {"Vzz_1e21_V_per_m2": -5.11, "asymmetry": 0.55, "Vzz_axis": "at 53° to its shortest bond (to La)", "isotope": "79Br", "quadrupole_coupling_size_MHz": 38.1, "highest_NQR_line_MHz": 20.0}, "Br5": {"Vzz_1e21_V_per_m2": -10.4, "asymmetry": 0.83, "Vzz_axis": "at 84° to its shortest bond (to La)", "isotope": "79Br", "quadrupole_coupling_size_MHz": 77.8, "highest_NQR_line_MHz": 43.2}, "Br6": {"Vzz_1e21_V_per_m2": -7.35, "asymmetry": 0.86, "Vzz_axis": "at 65° to its shortest bond (to La)", "isotope": "79Br", "quadrupole_coupling_size_MHz": 54.9, "highest_NQR_line_MHz": 30.6}}}, "ground_state": {"method": "r²SCAN+rVV10", "program": "dft", "energy_above_hull_meV_per_atom": 0, "magnetic_order": "none"}, "notes_on_the_results": {"notes": ["By Löwdin's projections, Br1's p orbital along the axis of Vzz holds 1.89 electrons, and the two across it 1.77 each on average; Br2's p orbital along the axis of Vzz holds 1.75 electrons, and the two across it 1.82 each on average; Br5's p orbital along the axis of Vzz holds 1.86 electrons, and the two across it 1.77 each on average. These counts move charge from anions to cations, so they compare only between sites with like neighbours, and to about 0.03 electron. In our tests an imbalance of under 0.2 electron followed the gradient poorly.", "Where the asymmetry is near 1, Vzz's sign and axis say little."]}, "run_times": {"this_property": ["r²SCAN+rVV10 single point with electric field gradients (64 atoms, 24 k-points): 46 s on 16 vCPUs (AMD EPYC).", "r²SCAN+rVV10 single point (64 atoms, 24 k-points): 85 s on 16 vCPUs (AMD EPYC).", "Together these used 35 vCPU-minutes."]}}